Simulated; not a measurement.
{"formula": "W2O3(PO4)2", "space_group": "P2_1/m", "property": "Bader charges", "method": {"name": "r²SCAN, with Bader's analysis of the density", "program": "our DFT code", "known_error": "In our tests on over 100 crystals, our DFT code's and VASP's mean charges of an element differed by 0.01 e in the median, and by about 0.3 e at most, in perchlorates, where our DFT code's match a calculation with all the electrons."}, "notes": ["Sites are numbered by element in the order of the structure's list, and are given only where an element's atoms differ by 0.05 e or more.", "A Bader charge is not an oxidation state: in a salt it's usually smaller, and in an alloy it also counts how the atoms share the space.", "Our own script averages the atoms' charges, and gives any maximum of the density on a bond between two like atoms of a non-metal or metalloid to those atoms.", "The values leave out spin–orbit coupling.", "The remaining notes are on the crystal's structure and ground state.", "The gap in r²SCAN is typically 20 to 30% too narrow, by our tests."], "caution": "The crystal's structure or ground state is in some doubt; see the notes after the results.", "values": {"mean_charges_e": {"W": 3.17, "P": 3.92, "O": -1.29}, "charges_of_unlike_sites_e": {"W1": 3.19, "W2": 3.13, "W3": 3.19, "O1": -1.09, "O2": -0.78, "O3": -1.45, "O4": -0.83, "O5": -1.38, "O6": -1.06, "O7": -1.5, "O8": -1.51, "O9": -1.52, "O10": -1.41, "O11": -1.42, "O12": -1.43, "O13": -1.44, "O14": -0.78, "O15": -1.39}, "mean_basin_volumes_Å3": {"W": 9.0, "P": 2.7, "O": 15.4}}, "structure": {"cell": {"a": 7.844, "b": 12.541, "c": 7.853, "beta": 92.47}, "sites": [["W", "2e", 0.3601, 0.25, 0.6989], ["W", "2e", 0.6353, 0.25, 0.3086], ["W", "4f", 0.1535, 0.0032, 0.1905], ["P", "2e", 0.073, 0.25, 0.3464], ["P", "2e", 0.7502, 0.25, 0.8952], ["P", "4f", 0.2513, 0.0044, 0.6154], ["O", "2a", 0, 0, 0], ["O", "2e", 0.2067, 0.25, 0.8432], ["O", "2e", 0.2082, 0.25, 0.4938], ["O", "2e", 0.4496, 0.25, 0.1901], ["O", "2e", 0.555, 0.25, 0.8521], ["O", "2e", 0.5603, 0.25, 0.5177], ["O", "2e", 0.7782, 0.25, 0.0857], ["O", "2e", 0.8964, 0.25, 0.4127], ["O", "4f", 0.0742, 0.0267, 0.6692], ["O", "4f", 0.1044, 0.1514, 0.2346], ["O", "4f", 0.1693, 0.6523, 0.1869], ["O", "4f", 0.2617, 0.5043, 0.42], ["O", "4f", 0.3312, 0.5952, 0.6976], ["O", "4f", 0.3332, 0.0253, 0.0855], ["O", "4f", 0.373, 0.0977, 0.6686]], "relaxed_in": "r²SCAN", "starting_structure": "a calculated one from the Open Quantum Materials Database"}, "ground_state": {"method": "r²SCAN", "program": "our DFT code", "energy_above_hull_meV_per_atom": 5, "magnetic_order": "none"}, "notes_on_the_results": {"notes": ["The remaining notes are on the crystal's structure and ground state.", "The crystal lies 5 meV per atom above another structure of this formula, one from the Materials Project in space group Pnma."]}, "run_times": {"this_property": ["Our DFT code, r²SCAN single point with Bader charges (60 atoms, 60 k-points): 71 s on 16 vCPUs (Intel Xeon)."]}}